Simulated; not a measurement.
{"formula": "In2GeSe", "space_group": "I-42d", "property": "Seebeck coefficient against doping and temperature", "of": {"carriers": "holes"}, "method": {"name": "Boltzmann equation at a constant relaxation time, on r²SCAN's bands with spin–orbit coupling and without rVV10", "program": "The DFT code and BoltzTraP2 26.3.1", "known_error": "In our tests on 18 doped crystals with gaps under 1 eV in r²SCAN, it missed 76 measured coefficients by 24 μV/K in the median, and nine in ten by under 100."}, "notes": ["BoltzTraP2 interpolated the bands from 178 k-points that symmetry leaves distinct, and misses further points near the edges by about 2 meV.", "The undoped values hang on the gap, and the coefficient above all on the assumption that electrons and holes have the same relaxation time. At 300 K they hold only for a perfect crystal, since a real one's defects can outnumber so few carriers.", "Each mass is that of one parabolic band with as many holes and the same conductivity or Seebeck coefficient. Those are of the holes alone, and count the undoped crystal's own among them.", "The values without an axis are for grains of all orientations side by side.", "While one sign of carrier conducts, the coefficient depends on how the relaxation time changes with energy, and not on its length. The second set of values has scattering in proportion to the density of states, which in doped crystals missed measurements by more, nearly always falling short, and sometimes had the wrong sign.", "The highest power factor is sought among the dopings of 10¹⁷ to 10²¹ per cm³ that give the coefficient the carriers' own sign, and leave the Fermi level within 0.5 eV of the gap.", "Doping only moves the Fermi level in the static crystal's bands, which is crude at 10²¹ per cm³. Phonon drag and polarons are left out, and whether the crystal can be so doped or so heated isn't calculated."], "caution": "Some of these results are doubtful; see the notes after them.", "values": {"net_doping_per_cm3": [1e+18, 1e+19, 1e+20, 1e+21], "seebeck_coefficient_microvolt_per_K": {"300 K": [416, 352, 185, 64], "600 K": [-81, 287, 277, 114], "900 K": [-80, 39, 303, 148]}, "seebeck_coefficient_with_scattering_by_density_of_states_microvolt_per_K": {"300 K": [-371, -67, 96, 32], "600 K": [-89, -191, -197, 52], "900 K": [-49, -84, -200, -20]}, "seebeck_coefficient_by_axis_microvolt_per_K": {"a": {"300 K": [417, 353, 186, 61], "600 K": [-82, 285, 274, 109], "900 K": [-81, 35, 298, 143]}, "c": {"300 K": [414, 349, 184, 69], "600 K": [-80, 291, 282, 122], "900 K": [-78, 46, 312, 157]}}, "conductivity_over_relaxation_time_1e18_per_ohm_m_s": {"300 K": [0.045, 0.38, 3.7, 34], "600 K": [0.5, 0.48, 3.5, 32], "900 K": [1.6, 1.2, 3.3, 29]}, "conductivity_over_relaxation_time_by_axis_1e18_per_ohm_m_s": {"a": {"300 K": [0.045, 0.39, 3.8, 34], "600 K": [0.5, 0.48, 3.6, 31], "900 K": [1.6, 1.2, 3.3, 28]}, "c": {"300 K": [0.044, 0.38, 3.7, 34], "600 K": [0.49, 0.48, 3.5, 33], "900 K": [1.5, 1.2, 3.4, 31]}}, "undoped_seebeck_coefficient_microvolt_per_K": {"300 K": -200, "600 K": -110, "900 K": -88}, "undoped_seebeck_coefficient_with_scattering_by_density_of_states_microvolt_per_K": {"300 K": -174, "600 K": -68, "900 K": -44}, "undoped_seebeck_coefficient_by_axis_microvolt_per_K": {"a": {"300 K": -200, "600 K": -110, "900 K": -89}, "c": {"300 K": -199, "600 K": -110, "900 K": -86}}, "undoped_conductivity_over_relaxation_time_1e18_per_ohm_m_s": {"300 K": 0.07, "600 K": 0.64, "900 K": 1.6}, "undoped_conductivity_over_relaxation_time_by_axis_1e18_per_ohm_m_s": {"a": {"300 K": 0.07, "600 K": 0.64, "900 K": 1.7}, "c": {"300 K": 0.069, "600 K": 0.63, "900 K": 1.6}}, "undoped_carriers_of_each_sign_per_cm3": {"300 K": 6.5e+16, "600 K": 9.9e+17, "900 K": 3.7e+18}, "fermi_level_below_the_valence_band_top_eV": {"300 K": [-0.09, -0.02, 0.05, 0.2], "600 K": [-0.22, -0.13, 0.0, 0.18], "900 K": [-0.32, -0.25, -0.07, 0.15]}, "conductivity_mass_in_electron_masses": {"300 K": [0.73, 0.74, 0.75, 0.83], "600 K": [0.79, 0.79, 0.8, 0.88], "900 K": [0.87, 0.88, 0.88, 0.98]}, "seebeck_mass_in_electron_masses": {"300 K": [1.5, 1.6, 1.8, 2.2], "600 K": [1.9, 1.9, 2.0, 2.1], "900 K": [2.0, 2.0, 2.0, 2.0]}, "highest_power_factor_over_relaxation_time_1e10_W_per_m_K2_s": {"300 K": 16, "600 K": 43, "900 K": 64}, "doping_at_that_power_factor_per_cm3": {"300 K": 4e+20, "600 K": 6e+20, "900 K": 8e+20}, "seebeck_coefficient_at_that_power_factor_microvolt_per_K": {"300 K": 112, "600 K": 143, "900 K": 162}, "gap_of_these_bands_eV": 0.16}, "structure": {"cell": {"a": 6.122, "c": 12.458}, "sites": [["In", "8d", 0.2283, 0.25, 0.125], ["Ge", "4a", 0, 0, 0], ["Se", "4b", 0, 0, 0.5]], "relaxed_in": "r²SCAN+rVV10", "starting_structure": "a calculated one from the Alexandria database"}, "ground_state": {"method": "r²SCAN+rVV10", "program": "dft", "energy_above_hull_meV_per_atom": 15, "magnetic_order": "none"}, "notes_on_the_results": {"notes": ["The undoped crystal's own electrons and holes change the coefficient by 10 μV/K or more up to 10¹⁸ per cm³ at 300 K, up to 10¹⁹ at 600 K and up to 10²⁰ at 900 K, and the second set's often at heavier doping and lower temperature too. Those values, of which some even have their sign reversed, hang on the gap, and on giving electrons and holes the same relaxation time. r²SCAN usually makes a gap too narrow. HSE06 gives these bands a gap of 0.43 eV.", "The bands have a gap of 0.16 eV, against a gap of 0.24 eV without spin–orbit coupling.", "Within 0.3 eV of their top, the valence bands have maxima at Γ (one valley), at Γ (one valley, 0.02 eV lower) and at Γ (one valley, 0.25 eV lower).", "The remaining notes are on the crystal's structure and ground state.", "In r²SCAN+rVV10, a gap as narrow as this crystal's is often half the real one, or less."]}, "run_times": {"this_property": ["r²SCAN single point, 2 runs (8 atoms): 6 s (36 k-points) and 12 s (200 k-points) on 4 vCPUs (AMD EPYC).", "r²SCAN single point with band energies, 3 runs (8 atoms, 5×5×5 k-mesh): from 10 s (bands at 4 k-points) to 19 s (bands at 70 k-points) on 4 vCPUs (AMD EPYC), summing to 40 s.", "r²SCAN+SOC single point with band energies, 3 runs (8 atoms, 75 k-points): from 49 s (bands at 27 k-points) to 1.9 min (bands at 92 k-points) on 4 vCPUs (Intel Xeon), summing to 3.8 min.", "r²SCAN+SOC single point with band energies (8 atoms, 75 k-points, bands at 79 k-points): 4 s on one H100 GPU.", "BoltzTraP2, band interpolation and Boltzmann transport (8 atoms, 10 bands, 178 irreducible k-points): 8 s on 4 vCPUs (Intel Xeon).", "BoltzTraP2, band interpolation and search for valleys (8 atoms, 10 bands, 178 irreducible k-points): 9 s on 4 vCPUs (Intel Xeon).", "Together these used 20 vCPU-minutes and 4 s of an H100."]}}